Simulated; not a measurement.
{"formula": "Ba5Gd8Co4O21", "space_group": "I4/m", "property": "magnetic ordering temperature, exchange couplings and magnons", "method": {"name": "r²SCAN+U (U = 2.3 eV on Co) fit to collinear orders' energies, with a classical Monte Carlo", "program": "The DFT code and UppASD 6.0.2", "known_error": "On oxides and fluorides with a U it was mostly too low, and came within a quarter of the measured ordering temperature for 7 of 9 in our first test but only 1 of 11 in a second, where it gave 0.1 to 2 times the measured one, and it was far too high for a ferromagnetic iodide."}, "notes": ["These values belong to the calculated collinear order, which may well not be the real one, and another order would have others.", "The couplings are from the energies of collinear orders, with the relaxed crystal held. 22 runs were made, in cells of up to 76 atoms. The k-meshes have 8 to 24 points.", "The Curie–Weiss temperature is much rougher than an ordering temperature, and can have the wrong sign where couplings compete.", "A coupling's neighbours are the number of such pairs that an atom of its first site has, on average.", "With a U the couplings and magnons may still be too strong. Classical spins order too low, which can hide that in the temperature.", "An element's sites are numbered as they come in the structure.", "The remaining notes are on the crystal's structure and ground state.", "In our tests on oxides, the gap in r²SCAN with a U missed measured ones by 0.5 eV on average, and was about as often too wide as too narrow.", "r²SCAN+U can choose the wrong magnetic order, or give one to a crystal that really has none."], "structure": {"cell": {"a": 13.887, "c": 5.772}, "sites": [["Ba", "2a", 0, 0, 0], ["Ba", "8h", 0.138, 0.4647, 0], ["Gd", "8h", 0.1663, 0.7515, 0], ["Gd", "8h", 0.3565, 0.589, 0], ["Co", "8h", 0.0412, 0.25, 0], ["O", "2b", 0, 0, 0.5], ["O", "8h", 0.036, 0.6278, 0], ["O", "16i", 0.0467, 0.8207, 0.2478], ["O", "16i", 0.1464, 0.2597, 0.2436]], "relaxed_in": "r²SCAN+U (U = 2.3 eV on Co)", "starting_structure": "a measured one from the Crystallography Open Database"}, "values": {"neel_temperature_K": null, "mean_field_temperature_K": null, "curie_weiss_temperature_K": -25, "model_keeps_the_order": null, "magnon_bandwidth_meV": null, "mean_spins_with_what_they_induce_μB": {"Gd1": 7.0, "Gd2": 7.0, "Co": 3.0}, "chief_couplings": [{"pair": "Gd1–Co", "distance_Å": 2.88, "neighbours": 1, "spins": "parallel", "J_meV": -0.97}, {"pair": "Gd1–Co", "distance_Å": 3.1, "neighbours": 1, "spins": "opposed", "J_meV": -3.39}, {"pair": "Gd1–Co", "distance_Å": 4.27, "neighbours": 2, "spins": "parallel", "J_meV": 0.18}, {"pair": "Gd2–Co", "distance_Å": 3.31, "neighbours": 2, "spins": "opposed", "J_meV": -2.22}, {"pair": "Gd2–Co", "distance_Å": 4.46, "neighbours": 2, "spins": "parallel", "J_meV": 1.54}, {"pair": "Gd2–Gd2", "distance_Å": 3.32, "neighbours": 2, "spins": "opposed", "J_meV": -0.9}, {"pair": "Gd2–Gd2", "distance_Å": 4.69, "neighbours": 1, "spins": "parallel", "J_meV": -0.55}, {"pair": "Gd1–Gd2", "distance_Å": 3.47, "neighbours": 1, "spins": "opposed", "J_meV": -0.71}, {"pair": "Gd1–Gd2", "distance_Å": 3.65, "neighbours": 2, "spins": "parallel", "J_meV": -0.85}, {"pair": "Gd1–Gd2", "distance_Å": 4.8, "neighbours": 2, "spins": "opposed", "J_meV": -0.19}, {"pair": "Gd1–Gd1", "distance_Å": 3.71, "neighbours": 2, "spins": "opposed", "J_meV": -0.82}, {"pair": "Co–Co", "distance_Å": 4.98, "neighbours": 2, "spins": "opposed", "J_meV": 0.27}]}, "ground_state": {"method": "r²SCAN+U", "program": "dft", "energy_above_hull_meV_per_atom": 0, "magnetic_order": "antiferromagnetic"}, "notes_on_the_results": {"notes": ["They are fitted to E = −Σ J e·e over pairs of unit vectors, so a positive J favours parallel spins. There are 16 couplings, out to 5.8 Å, which take in those of longer bonds. Of the couplings, 4 are too small to tell from none, and taken as none. The fit has no separate term for 2 bonds within that reach, the shortest at 5.77 Å, so their couplings are either missing or taken in by others. The fit misses the energies by 0.05 meV per spin, where those energies span 7.6 meV per spin.", "All of one atom's couplings add up to: Gd1 +3.83, Gd2 +8.15, Co +9.76 meV. In such a sum each counts as positive where it favours this order. In the model, parallel spins lie 6.9 meV per spin above this order, with the structure held.", "Cooled in UppASD, the model ends in a spiral or canted state, 0.05 meV per spin below this order. That gain is 1.4% of the cooled state's energy. In that state the Gd1–Co pairs at 2.88 Å that are parallel in this order have a mean cosine of +0.11, and the Gd1–Gd2 pairs at 3.65 Å that are parallel in this order have a mean cosine of +0.45. The gain is under twice what the fit misses its own energies by, so it doesn't show which state is really lower.", "In a classical Monte Carlo (UppASD) the cooled state orders at 14 K, against 32 K in mean field. Since that state isn't the collinear order that was calculated, neither of its temperatures is given as a value.", "With the same couplings, quantum spins that all had one S would have mean-field and Curie–Weiss temperatures (S + 1)/S times as large as these classical ones. But the model's moments differ in size, and if the real spins do too, no such factor holds."]}, "run_times": {"this_property": ["r²SCAN+U single point, 22 runs (spin-polarised): from 19 s (38 atoms, 24 k-points) to 83 s (76 atoms, 12 k-points) on 16 vCPUs (AMD EPYC), summing to 15 min.", "UppASD, classical Heisenberg Monte Carlo temperature scan with the model's ground state (24 spins and 132 couplings per cell, supercells of some thousands of spins): 2.1 min on 16 vCPUs (AMD EPYC).", "Together these used 4.4 vCPU-hours."]}}